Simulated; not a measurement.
{"formula": "Y2C3", "space_group": "I-43d", "property": "Seebeck coefficient against doping and temperature", "of": {"carriers": "electrons"}, "method": {"name": "Boltzmann equation at a constant relaxation time, on r²SCAN's bands with spin–orbit coupling", "program": "The DFT code and BoltzTraP2 26.3.1", "known_error": "In our tests on six undoped semimetals at 300 K, it had the wrong sign in four, and missed the measured coefficients by 9 to 177 μV/K. In later tests with the DFT code on ScAs and WSi₂, whose bands overlap by over 1 eV, it had the right signs, and missed their small coefficients by up to 7 μV/K. Our only test on a doped crystal whose bands overlap by over 0.1 eV in r²SCAN was Cu₃SbSe₄, which is really a semiconductor, and there it missed measured coefficients by up to 340 μV/K."}, "notes": ["BoltzTraP2 interpolated the bands from 284 k-points that symmetry leaves distinct, and misses further points near the edges by about 1 meV.", "Each mass is that of one parabolic band with as many electrons and the same conductivity or Seebeck coefficient. Those are of the electrons alone, and count the undoped crystal's own among them.", "While one sign of carrier conducts, the coefficient depends on how the relaxation time changes with energy, and not on its length. The second set of values has scattering in proportion to the density of states, which in doped crystals missed measurements by more, nearly always falling short, and sometimes had the wrong sign. Among undoped semimetals it had the measured sign in CoSi, NbP, NbAs, TaAs and ScAs, but on r²SCAN's bands not in Fe₂VAl.", "Doping only moves the Fermi level in the static crystal's bands, which is crude at 10²¹ per cm³. Phonon drag and polarons are left out, and whether the crystal can be so doped or so heated isn't calculated."], "caution": "Some of these results are doubtful; see the notes after them.", "structure": {"cell": {"a": 8.243}, "sites": [["Y", "16c", 0.0501, 0.0501, 0.0501], ["C", "24d", 0.2944, 0, 0.25]], "relaxed_in": "r²SCAN", "starting_structure": "a calculated one from the Materials Project"}, "values": {"net_doping_per_cm3": [1e+18, 1e+19, 1e+20, 1e+21], "seebeck_coefficient_microvolt_per_K": {"300 K": [-16, -16, -19, -30], "600 K": [-15, -16, -19, -41], "900 K": [-20, -20, -22, -41]}, "seebeck_coefficient_with_scattering_by_density_of_states_microvolt_per_K": {"300 K": [-36, -37, -42, -62], "600 K": [-55, -56, -57, -60], "900 K": [-54, -54, -54, -50]}, "conductivity_over_relaxation_time_1e18_per_ohm_m_s": {"300 K": [38, 38, 38, 47], "600 K": [46, 46, 46, 53], "900 K": [55, 55, 55, 60]}, "undoped_seebeck_coefficient_microvolt_per_K": {"300 K": -16, "600 K": -15, "900 K": -20}, "undoped_seebeck_coefficient_with_scattering_by_density_of_states_microvolt_per_K": {"300 K": -36, "600 K": -55, "900 K": -54}, "undoped_conductivity_over_relaxation_time_1e18_per_ohm_m_s": {"300 K": 38, "600 K": 46, "900 K": 55}, "undoped_carriers_of_each_sign_per_cm3": {"300 K": 4.9e+20, "600 K": 7.3e+20, "900 K": 1e+21}, "fermi_level_above_the_conduction_band_bottom_eV": {"300 K": [0.04, 0.04, 0.05, 0.1], "600 K": [0.05, 0.05, 0.05, 0.11], "900 K": [0.06, 0.06, 0.06, 0.11]}, "conductivity_mass_in_electron_masses": {"300 K": [0.79, 0.79, 0.79, 0.83], "600 K": [0.84, 0.84, 0.85, 0.88], "900 K": [0.93, 0.93, 0.94, 0.98]}, "seebeck_mass_in_electron_masses": {"300 K": [3.3, 3.3, 3.2, 2.5], "600 K": [2.5, 2.5, 2.4, 2.2], "900 K": [2.1, 2.1, 2.1, 2.0]}, "highest_power_factor_over_relaxation_time_1e10_W_per_m_K2_s": {"300 K": 4.3, "600 K": 8.8, "900 K": 10}, "doping_at_that_power_factor_per_cm3": {"300 K": 1e+21, "600 K": 1e+21, "900 K": 1e+21}, "seebeck_coefficient_at_that_power_factor_microvolt_per_K": {"300 K": -30, "600 K": -41, "900 K": -41}, "overlap_of_these_bands_eV": 0.17}, "ground_state": {"method": "r²SCAN", "program": "dft", "energy_above_hull_meV_per_atom": 70, "magnetic_order": "none"}, "notes_on_the_results": {"notes": ["The undoped crystal's own electrons and holes change the coefficient by 10 μV/K or more up to 10²¹ per cm³ at 300 K, up to 10²¹ at 600 K and up to 10²¹ at 900 K, and the second set's often at heavier doping and lower temperature too. Those values hang on the overlap, and on giving electrons and holes the same relaxation time. r²SCAN can close a real gap. HSE06 gives these bands no gap.", "The bands have an overlap of 0.17 eV, against an overlap of 0.16 eV without spin–orbit coupling. A narrow gap or an overlap can change much with the method, and these results with it.", "Within 0.3 eV of their bottom, the conduction bands have minima at a point near k = (0.28, 0.03, 0.02) (6 valleys) and at H (one valley, shared by 2 bands, 0.10 eV higher). Here k is in the reciprocal axes of the conventional cell. Valleys with a barrier of under 15 meV between them count as one.", "If the real crystal has a gap, even HSE06 may leave it too narrow or closed, since the structure was relaxed without one, which can move the bonds that set it.", "The undoped values hang on the overlap, and the coefficient above all on the assumption that electrons and holes have the same relaxation time.", "The highest power factor is sought among the dopings of 10¹⁷ to 10²¹ per cm³ that give the coefficient the carriers' own sign, and leave the Fermi level within 0.5 eV of the overlap. At 300, 600 and 900 K it is still rising at one of those limits. At 300, 600 and 900 K its coefficient is under 100 μV/K in size, so the carriers' own conduction of heat would leave a poor thermoelectric."]}, "run_times": {"this_property": ["r²SCAN+SOC single point with band energies, 4 runs (20 atoms, 6×6×6 k-mesh): from 22 s (bands at 44 k-points) to 98 s (bands at 171 k-points) on 16 vCPUs (AMD EPYC), summing to 3.0 min.", "BoltzTraP2, band interpolation and Boltzmann transport (20 atoms, 24 bands, 284 irreducible k-points): 12 s on 4 vCPUs (AMD EPYC).", "BoltzTraP2, band interpolation and search for valleys (20 atoms, 24 bands, 284 irreducible k-points): 8 s on 4 vCPUs (AMD EPYC).", "Together these used 50 vCPU-minutes."]}}